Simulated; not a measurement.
{"material": "amorphous Mg₀.₈Ba₀.₂O₁ on monolayer WS₂", "family": "amorphous insulators on monolayer channels", "design": {"channel": "WS2", "host": "Mg", "guest": "Ba", "share": 0.2, "nitrogen": 0}, "what": "one periodic stack of amorphous Mg₀.₈Ba₀.₂O₁ and monolayer WS₂, with two interfaces", "formula": "Ba13Mg52W12H8O69S24", "method": "A stack is periodic, with one perfect trigonal prismatic sheet of 12 formula units between the two faces of a film of the insulator. The film was melted and quenched alone by the learned potential PET-MAD, with every mass set to 25 u, and four hydrogens on each face, which extra anions balance (two H₂O in an oxide). Restraints kept it within 21 Å, the anions apart, and each hydrogen on an anion near its face. That potential, with D3's dispersion, laid the sheet on the film and set the stack's height. Then r²SCAN+rVV10 relaxed its atoms for up to about eight steps at Γ, and r²SCAN at one other k-point lined up the sheet and the film's middle by the potentials at their atoms. The insulator's edges are medians over 6 cells of the glass alone, which PET-MAD quenched and r²SCAN relaxed. They are from PBE0 with 1/ε∞ of exact exchange, in one snapshot of PET-MAD's zero-point and 300 K vibrations. The sheet is cut from the 2H crystal, as r²SCAN+rVV10 relaxes that. Its edges are the free sheet's in HSE06, each moved as spin–orbit coupling moves r²SCAN's. The code is our DFT code, but for the crystal, the spin–orbit shifts and the glass's ε∞, which are VASP's.", "check_against_measurements": {"summary": "This method failed its check, against 20 barriers for holes by photoemission on MoS₂ and WS₂ of one or more layers. A change of insulator was 1.31 eV off (root mean square), where 0.5 was allowed and predicting no change gives 1.28. The values were 1.0 eV off, and the worst, one each of TiO₂ and ZnO, 2.5 eV. Three changes of channel on silica were 0.95 eV off, against 0.57. Six conduction edges by internal photoemission were from 0.4 eV too low to 1.4 eV too high. These figures are from before hydrogen was tethered to the anions in the melt. The channel's gap, which the barrier for electrons subtracts, is unchecked, as are the density, the permittivity and the bonds.", "properties": {}}, "caveats": ["The barriers rest on the dipoles of the film's faces, which the potential and the assumed amount of hydrogen set, and the standard errors leave that out. The potential feels no long-range field, and nothing keeps a film unpolarised. So a stack's barriers are for the film's middle, between faces whose own can differ by 2 eV. An insulator that is grown on a sheet may meet it quite differently, and its screening of the sheet's gap isn't included.", "A stack has a gap if r²SCAN gives it over 0.3 eV at its one k-point. The others are averaged in, and the mean is unsound if they are the majority.", "By our own rule, a cell is partly crystallised if its cations' strongest Bragg peak is over half a perfect crystal's. Glassy ones have 0.15 to 0.4 of it, and some lie between.", "The hybrid's gaps of these glasses can miss those of real films by about 2 eV either way. Silica's is 9.9 eV against a measured 8.9 (Afanas'ev and Stesmans, 2000).", "The quick quench leaves defects in some films, such as molecules of water, or silicon with under four anions."], "this_stack": {"electron_barrier_ev": 3.389, "hole_barrier_ev": -0.087, "r2scan_gap_at_one_k_point_ev": 0.539}, "mean_of_all_stacks": {"electron_barrier_ev": 3.209, "hole_barrier_ev": 0.093, "percent_with_a_gap": 75.0}, "partly_crystallised": false, "strongest_bragg_peak_of_the_cations": 0.17, "closest_pair_across_without_hydrogen": {"atoms": "S–O", "angstrom": 3.07}, "hydrogens_on_no_anion": 0, "oxygens_with_two_or_more_hydrogens": 0, "quench_ps": 15.6, "structure_from_learned_potential": {"lattice_angstrom": [[10.97, 0.0, 0.0], [-5.485, 9.5, 0.0], [0.0, 0.0, 26.153]], "sites_fractional": [["W", 0.1655, 0.66, 0.0572], ["S", 0.8312, 0.3254, 0.9976], ["S", 0.8306, 0.3262, 0.1168], ["W", 0.3301, 0.9929, 0.0577], ["S", 0.9981, 0.6589, 0.9971], ["S", 0.9979, 0.6587, 0.1151], ["W", 0.1643, 0.16, 0.0579], ["S", 0.8309, 0.8273, 0.9983], ["S", 0.8309, 0.8271, 0.1156], ["W", 0.331, 0.4926, 0.0581], ["S", 0.9978, 0.16, 0.9985], ["S", 0.9969, 0.1598, 0.1177], ["W", 0.4974, 0.8268, 0.0578], ["S", 0.1646, 0.493, 0.9986], ["S", 0.1636, 0.4932, 0.1178], ["W", 0.4964, 0.3266, 0.0577], ["S", 0.1649, 0.9941, 0.9975], ["S", 0.1626, 0.992, 0.1173], ["W", 0.6627, 0.6586, 0.0574], ["S", 0.33, 0.3261, 0.9979], ["S", 0.3307, 0.3266, 0.1179], ["W", 0.8303, 0.9946, 0.0576], ["S", 0.4967, 0.6598, 0.9981], ["S", 0.4978, 0.6604, 0.1176], ["W", 0.6638, 0.1594, 0.0576], ["S", 0.3313, 0.8274, 0.9979], ["S", 0.3298, 0.826, 0.1169], ["W", 0.8299, 0.4917, 0.0567], ["S", 0.4969, 0.1599, 0.9981], ["S", 0.497, 0.1598, 0.1171], ["W", 0.9988, 0.827, 0.0566], ["S", 0.6632, 0.4922, 0.9977], ["S", 0.6649, 0.4936, 0.1171], ["W", 0.9973, 0.326, 0.0579], ["S", 0.6628, 0.9928, 0.9979], ["S", 0.6645, 0.9937, 0.1175], ["O", 0.099, 0.3376, 0.8889], ["Ba", 0.9326, 0.7537, 0.222], ["Mg", 0.0237, 0.499, 0.4062], ["O", 0.797, 0.7211, 0.3248], ["Mg", 0.2768, 0.2235, 0.4652], ["Mg", 0.7423, 0.232, 0.3542], ["Mg", 0.9719, 0.1645, 0.8478], ["Mg", 0.9698, 0.6314, 0.6672], ["Mg", 0.121, 0.9333, 0.4448], ["Mg", 0.826, 0.5764, 0.3557], ["O", 0.6991, 0.3783, 0.3413], ["Mg", 0.849, 0.6283, 0.7791], ["O", 0.0374, 0.6561, 0.3637], ["Mg", 0.9716, 0.8878, 0.7133], ["O", 0.3685, 0.2768, 0.736], ["Mg", 0.2314, 0.7458, 0.4011], ["O", 0.6154, 0.9504, 0.6179], ["Mg", 0.3976, 0.0454, 0.3926], ["Mg", 0.8562, 0.0946, 0.732], ["O", 0.655, 0.5102, 0.7556], ["O", 0.3024, 0.7768, 0.6781], ["Mg", 0.4069, 0.1202, 0.758], ["O", 0.1705, 0.7411, 0.2558], ["Mg", 0.3353, 0.4427, 0.5948], ["Mg", 0.9017, 0.9269, 0.3047], ["O", 0.2368, 0.5741, 0.4132], ["Mg", 0.2299, 0.402, 0.388], ["O", 0.2994, 0.569, 0.2997], ["Mg", 0.6626, 0.9565, 0.2517], ["O", 0.4043, 0.2617, 0.3079], ["O", 0.0273, 0.0913, 0.7102], ["Ba", 0.6757, 0.2955, 0.472], ["Mg", 0.0699, 0.9371, 0.8238], ["Ba", 0.5269, 0.5676, 0.4751], ["Mg", 0.6433, 0.7013, 0.2803], ["O", 0.4773, 0.9216, 0.2278], ["O", 0.8075, 0.5155, 0.8415], ["Ba", 0.6055, 0.9912, 0.8357], ["Mg", 0.2669, 0.3361, 0.8537], ["O", 0.8239, 0.264, 0.5615], ["O", 0.495, 0.4448, 0.6303], ["O", 0.5255, 0.5172, 0.2472], ["O", 0.0832, 0.8386, 0.6684], ["Mg", 0.6333, 0.5734, 0.6864], ["Mg", 0.6626, 0.9604, 0.3563], ["O", 0.7766, 0.7846, 0.6851], ["Mg", 0.106, 0.1424, 0.6401], ["Mg", 0.6642, 0.5656, 0.5883], ["O", 0.1237, 0.2489, 0.4385], ["O", 0.7511, 0.5244, 0.5326], ["Mg", 0.454, 0.4677, 0.7717], ["O", 0.1383, 0.3319, 0.6226], ["O", 0.5816, 0.9464, 0.5148], ["Ba", 0.7248, 0.6956, 0.8791], ["O", 0.645, 0.9417, 0.7341], ["O", 0.3443, 0.6206, 0.572], ["Ba", 0.0618, 0.5683, 0.8585], ["O", 0.9216, 0.8261, 0.4614], ["Ba", 0.5877, 0.2634, 0.2521], ["O", 0.2021, 0.9737, 0.7647], ["O", 0.8476, 0.4781, 0.2294], ["O", 0.4773, 0.1099, 0.6874], ["Ba", 0.1146, 0.4459, 0.5184], ["Mg", 0.1524, 0.844, 0.323], ["O", 0.044, 0.8071, 0.8784], ["O", 0.1512, 0.2685, 0.3272], ["O", 0.7181, 0.5723, 0.4182], ["Mg", 0.755, 0.8845, 0.6275], ["O", 0.781, 0.872, 0.2426], ["Mg", 0.4326, 0.6654, 0.3627], ["O", 0.3151, 0.7497, 0.7811], ["O", 0.9668, 0.5283, 0.4712], ["Mg", 0.6308, 0.0935, 0.5678], ["Mg", 0.5188, 0.9104, 0.4462], ["Mg", 0.5242, 0.3701, 0.3696], ["O", 0.432, 0.4866, 0.3726], ["Mg", 0.3497, 0.193, 0.5584], ["O", 0.3419, 0.3525, 0.5274], ["Mg", 0.8596, 0.6245, 0.472], ["Ba", 0.8463, 0.9975, 0.5025], ["Mg", 0.2385, 0.6958, 0.6092], ["O", 0.8545, 0.9831, 0.3703], ["O", 0.9374, 0.3212, 0.3745], ["O", 0.8274, 0.9999, 0.8863], ["Ba", 0.1774, 0.4727, 0.7139], ["O", 0.9979, 0.609, 0.7415], ["Mg", 0.1808, 0.1519, 0.7581], ["O", 0.3419, 0.8637, 0.3451], ["Mg", 0.6817, 0.7778, 0.7537], ["O", 0.5033, 0.1572, 0.5457], ["O", 0.5575, 0.8046, 0.3079], ["Mg", 0.8407, 0.4523, 0.5832], ["O", 0.0358, 0.5672, 0.6073], ["O", 0.3278, 0.8942, 0.4505], ["Mg", 0.3826, 0.6493, 0.8235], ["O", 0.8732, 0.1974, 0.794], ["Mg", 0.7757, 0.7812, 0.3978], ["O", 0.8203, 0.1984, 0.6781], ["O", 0.2699, 0.1269, 0.6254], ["Mg", 0.2949, 0.9578, 0.6479], ["O", 0.5883, 0.7928, 0.4145], ["O", 0.2126, 0.0464, 0.5059], ["O", 0.1971, 0.9968, 0.3788], ["Mg", 0.9246, 0.2237, 0.6157], ["Mg", 0.3659, 0.7739, 0.2831], ["Mg", 0.6172, 0.0481, 0.6787], ["O", 0.6082, 0.0789, 0.4011], ["O", 0.27, 0.8686, 0.5786], ["Mg", 0.5229, 0.7965, 0.5678], ["Mg", 0.2106, 0.1235, 0.3225], ["Ba", 0.044, 0.4387, 0.2807], ["O", 0.7771, 0.5339, 0.6416], ["O", 0.932, 0.0418, 0.5978], ["O", 0.1308, 0.139, 0.8299], ["O", 0.4714, 0.4281, 0.85], ["Mg", 0.994, 0.1785, 0.3783], ["O", 0.3278, 0.6898, 0.8896], ["Mg", 0.1901, 0.7918, 0.7391], ["Ba", 0.0272, 0.8395, 0.5725], ["Mg", 0.355, 0.974, 0.5182], ["O", 0.7215, 0.1139, 0.2969], ["Ba", 0.7701, 0.3333, 0.7445], ["O", 0.5603, 0.193, 0.8054], ["O", 0.4869, 0.6223, 0.72], ["O", 0.5861, 0.7483, 0.8198], ["O", 0.2692, 0.4544, 0.7968], ["O", 0.0816, 0.9517, 0.2834], ["Mg", 0.3565, 0.4175, 0.2987], ["Mg", 0.6078, 0.3792, 0.8292], ["O", 0.6752, 0.7465, 0.5677], ["Mg", 0.4462, 0.7781, 0.7236], ["Mg", 0.4303, 0.2636, 0.667], ["O", 0.8887, 0.823, 0.7844], ["O", 0.4425, 0.2392, 0.4273], ["H", 0.5017, 0.5282, 0.2127], ["H", 0.447, 0.9023, 0.1929], ["H", 0.2156, 0.8035, 0.2273], ["H", 0.856, 0.4577, 0.1942], ["H", 0.0874, 0.3258, 0.9251], ["H", 0.0985, 0.8511, 0.9085], ["H", 0.3547, 0.6627, 0.9205], ["H", 0.8409, 0.0129, 0.9225]]}, "structure_after_r2scan": {"lattice_angstrom": [[10.97, 0.0, 0.0], [-5.485, 9.5, 0.0], [0.0, 0.0, 26.153]], "sites_fractional": [["W", 0.1663, 0.6516, 0.0554], ["S", 0.8328, 0.3172, 0.9955], ["S", 0.8315, 0.3173, 0.1154], ["W", 0.332, 0.9845, 0.0559], ["S", 0.9991, 0.6511, 0.9951], ["S", 0.9991, 0.6499, 0.1147], ["W", 0.1659, 0.1513, 0.0567], ["S", 0.833, 0.8192, 0.9965], ["S", 0.8316, 0.8179, 0.1153], ["W", 0.3325, 0.4847, 0.0562], ["S", 0.9999, 0.1513, 0.9971], ["S", 0.9986, 0.1513, 0.1168], ["W", 0.4989, 0.8182, 0.0557], ["S", 0.166, 0.4852, 0.9966], ["S", 0.166, 0.4855, 0.1164], ["W", 0.4988, 0.3184, 0.0556], ["S", 0.166, 0.9856, 0.9959], ["S", 0.1654, 0.9836, 0.1164], ["W", 0.6651, 0.6505, 0.0558], ["S", 0.3313, 0.3176, 0.9959], ["S", 0.3332, 0.3185, 0.1164], ["W", 0.8317, 0.9853, 0.0564], ["S", 0.4986, 0.6513, 0.9957], ["S", 0.4994, 0.6518, 0.1161], ["W", 0.665, 0.1508, 0.0556], ["S", 0.3327, 0.8187, 0.9952], ["S", 0.3313, 0.8172, 0.1152], ["W", 0.8317, 0.484, 0.0552], ["S", 0.4984, 0.1512, 0.9956], ["S", 0.4989, 0.1516, 0.1157], ["W", 0.9996, 0.818, 0.0555], ["S", 0.665, 0.4842, 0.9952], ["S", 0.666, 0.4845, 0.1158], ["W", 0.9994, 0.3182, 0.0564], ["S", 0.6649, 0.9844, 0.9957], ["S", 0.6652, 0.9848, 0.1162], ["O", 0.0987, 0.3382, 0.8903], ["Ba", 0.9257, 0.7425, 0.2255], ["Mg", 0.0205, 0.4995, 0.4069], ["O", 0.7969, 0.7225, 0.3228], ["Mg", 0.279, 0.2279, 0.4671], ["Mg", 0.7366, 0.2322, 0.3553], ["Mg", 0.9734, 0.1685, 0.8468], ["Mg", 0.9711, 0.6335, 0.6686], ["Mg", 0.1159, 0.9397, 0.4451], ["Mg", 0.822, 0.5768, 0.3561], ["O", 0.6947, 0.3791, 0.3404], ["Mg", 0.8485, 0.6321, 0.7808], ["O", 0.0325, 0.6493, 0.36], ["Mg", 0.9694, 0.8912, 0.715], ["O", 0.368, 0.2815, 0.7377], ["Mg", 0.2276, 0.7459, 0.4023], ["O", 0.6162, 0.9534, 0.6181], ["Mg", 0.3955, 0.0442, 0.3936], ["Mg", 0.8575, 0.1035, 0.7322], ["O", 0.6535, 0.5181, 0.7578], ["O", 0.301, 0.7795, 0.6802], ["Mg", 0.4069, 0.1242, 0.7588], ["O", 0.1728, 0.7519, 0.2527], ["Mg", 0.3374, 0.4472, 0.5947], ["Mg", 0.9003, 0.9302, 0.3031], ["O", 0.2326, 0.5714, 0.4101], ["Mg", 0.2308, 0.3983, 0.3905], ["O", 0.2999, 0.5709, 0.2942], ["Mg", 0.6604, 0.9591, 0.2523], ["O", 0.3995, 0.2604, 0.3071], ["O", 0.0264, 0.0951, 0.7118], ["Ba", 0.6721, 0.3006, 0.472], ["Mg", 0.0733, 0.9389, 0.825], ["Ba", 0.5315, 0.5795, 0.4764], ["Mg", 0.6398, 0.7027, 0.2802], ["O", 0.4787, 0.9301, 0.2255], ["O", 0.807, 0.5205, 0.8437], ["Ba", 0.6158, 0.0086, 0.8342], ["Mg", 0.2668, 0.3389, 0.8539], ["O", 0.8289, 0.2677, 0.56], ["O", 0.4943, 0.4482, 0.6321], ["O", 0.5264, 0.5184, 0.2465], ["O", 0.0805, 0.8398, 0.6707], ["Mg", 0.6315, 0.5803, 0.6876], ["Mg", 0.6568, 0.9596, 0.3565], ["O", 0.775, 0.7904, 0.6873], ["Mg", 0.1069, 0.146, 0.6415], ["Mg", 0.6649, 0.5637, 0.5896], ["O", 0.1197, 0.2445, 0.4403], ["O", 0.7542, 0.5253, 0.5337], ["Mg", 0.452, 0.4723, 0.7724], ["O", 0.1415, 0.3359, 0.6238], ["O", 0.5968, 0.9489, 0.5144], ["Ba", 0.7224, 0.7011, 0.8779], ["O", 0.6447, 0.95, 0.736], ["O", 0.3467, 0.6262, 0.5722], ["Ba", 0.0605, 0.5608, 0.8484], ["O", 0.9174, 0.832, 0.4615], ["Ba", 0.5836, 0.2572, 0.2541], ["O", 0.2033, 0.9784, 0.7658], ["O", 0.8459, 0.4698, 0.2274], ["O", 0.4791, 0.1157, 0.6886], ["Ba", 0.1161, 0.4553, 0.5191], ["Mg", 0.1503, 0.843, 0.323], ["O", 0.0605, 0.8087, 0.8784], ["O", 0.1471, 0.2695, 0.329], ["O", 0.7186, 0.5754, 0.4188], ["Mg", 0.7563, 0.8875, 0.628], ["O", 0.7781, 0.8738, 0.2399], ["Mg", 0.4256, 0.666, 0.3614], ["O", 0.3142, 0.7564, 0.7852], ["O", 0.9812, 0.5502, 0.4712], ["Mg", 0.6343, 0.095, 0.5664], ["Mg", 0.5215, 0.913, 0.4475], ["Mg", 0.5191, 0.3698, 0.3692], ["O", 0.4301, 0.4889, 0.371], ["Mg", 0.3527, 0.1967, 0.5598], ["O", 0.3485, 0.3586, 0.5278], ["Mg", 0.8605, 0.6312, 0.473], ["Ba", 0.8623, 0.0177, 0.5022], ["Mg", 0.2414, 0.7015, 0.6102], ["O", 0.8515, 0.9843, 0.3683], ["O", 0.9275, 0.3171, 0.379], ["O", 0.8314, 0.0069, 0.8879], ["Ba", 0.1832, 0.48, 0.7114], ["O", 0.9971, 0.609, 0.744], ["Mg", 0.18, 0.1552, 0.7594], ["O", 0.3375, 0.8587, 0.3447], ["Mg", 0.6806, 0.7843, 0.755], ["O", 0.5032, 0.1557, 0.5448], ["O", 0.555, 0.8077, 0.3062], ["Mg", 0.8431, 0.4533, 0.5847], ["O", 0.0382, 0.5661, 0.6101], ["O", 0.3298, 0.8935, 0.4517], ["Mg", 0.3831, 0.6548, 0.8261], ["O", 0.8724, 0.2045, 0.7949], ["Mg", 0.7741, 0.7852, 0.3974], ["O", 0.8211, 0.2035, 0.6776], ["O", 0.2699, 0.1295, 0.6265], ["Mg", 0.2934, 0.9612, 0.6492], ["O", 0.5846, 0.7939, 0.4126], ["O", 0.2107, 0.0493, 0.5066], ["O", 0.1933, 0.9915, 0.3786], ["Mg", 0.9275, 0.2287, 0.6157], ["Mg", 0.3635, 0.7758, 0.2809], ["Mg", 0.6173, 0.0518, 0.6782], ["O", 0.6033, 0.0789, 0.4011], ["O", 0.2664, 0.8719, 0.5802], ["Mg", 0.5294, 0.7993, 0.568], ["Mg", 0.2068, 0.1234, 0.3235], ["Ba", 0.0412, 0.444, 0.2867], ["O", 0.7762, 0.5319, 0.6442], ["O", 0.9343, 0.045, 0.5988], ["O", 0.1321, 0.1412, 0.8317], ["O", 0.4719, 0.434, 0.8533], ["Mg", 0.9891, 0.1786, 0.3796], ["O", 0.3162, 0.6601, 0.8964], ["Mg", 0.1893, 0.7961, 0.7406], ["Ba", 0.0236, 0.8444, 0.5739], ["Mg", 0.3479, 0.9736, 0.5189], ["O", 0.7167, 0.118, 0.2964], ["Ba", 0.7631, 0.3402, 0.7401], ["O", 0.5613, 0.2006, 0.8058], ["O", 0.4848, 0.6289, 0.7224], ["O", 0.5862, 0.7577, 0.8218], ["O", 0.2667, 0.4591, 0.7987], ["O", 0.0802, 0.9528, 0.2822], ["Mg", 0.3531, 0.4181, 0.2981], ["Mg", 0.6083, 0.3853, 0.8302], ["O", 0.6777, 0.745, 0.5702], ["Mg", 0.4449, 0.7855, 0.7266], ["Mg", 0.4284, 0.2672, 0.6683], ["O", 0.8893, 0.8263, 0.7874], ["O", 0.4381, 0.2385, 0.4267], ["H", 0.4918, 0.5355, 0.2151], ["H", 0.4426, 0.9019, 0.1915], ["H", 0.2207, 0.8323, 0.2302], ["H", 0.8645, 0.4476, 0.1937], ["H", 0.0752, 0.313, 0.9255], ["H", 0.139, 0.8529, 0.9016], ["H", 0.3075, 0.5796, 0.9144], ["H", 0.866, 0.018, 0.9222]]}, "definitions": "The barrier for holes is the channel's valence edge less the insulator's, and that for electrons is the insulator's conduction edge less the channel's. By our own rule, the glass's valence edge passes over one filled level for every 20 anions, which in oxides usually puts it 0.2 to 0.7 eV under the highest, and with nitrogen can put it further. Its conduction edge passes over up to as many empty levels that are spread over fewer than ten atoms.", "run_times": ["r²SCAN and HSE06 on the channel in our DFT code, 2 runs (3 to 12 atoms): 22 to 28 s each on 16 vCPUs (AMD EPYC, Intel Xeon).", "melt, quench and vibrations of the glass with PET-MAD, 6 runs (120 atoms): 1,067 to 2,972 s each on 4 vCPUs (AMD EPYC, Intel Xeon).", "r²SCAN relaxation of the glass in our DFT code, 6 runs (120 atoms): 136 to 436 s each on 16 vCPUs (AMD EPYC, Intel Xeon).", "levels of the glass in our DFT code, once with HSE06 and twice with dielectric-dependent PBE0, 6 runs (120 atoms): 425 to 1,077 s each on 16 vCPUs (AMD EPYC, Intel Xeon).", "melt and quench of the film with PET-MAD, 16 runs (142 atoms): 2,231 to 6,253 s each on 4 vCPUs (AMD EPYC).", "relaxation of the sheet on the film with PET-MAD and D3, 16 runs (178 atoms): 315 to 728 s each on 4 vCPUs (AMD EPYC).", "r²SCAN+rVV10 relaxation of the stack in our DFT code, 16 runs (178 atoms): 97 to 326 s each on 16 vCPUs (AMD EPYC, Intel Xeon)."]}